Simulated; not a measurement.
{"formula": "C10H14MnN8O2", "space_group": "P-1", "property": "magnetic ordering temperature, exchange couplings and magnons", "method": {"name": "r²SCAN+rVV10 fit to collinear orders' energies, with a classical Monte Carlo", "program": "The DFT code and UppASD 6.0.2", "known_error": "On insulators in our tests, it came within a quarter of the measured ordering temperature for 8 of 17, and was mostly too high."}, "notes": ["The couplings are from the energies of collinear orders, with the relaxed crystal held. 14 runs were made, in cells of up to 70 atoms. The k-meshes have 16 to 18 points.", "The magnons are from linear spin-wave theory without anisotropy.", "The Curie–Weiss temperature is much rougher than an ordering temperature, and can have the wrong sign where couplings compete.", "A coupling's neighbours are the number of such pairs that an atom of its first site has, on average.", "With the same couplings, quantum spins S would have mean-field and Curie–Weiss temperatures (S + 1)/S times as large as these classical ones.", "For Cr, Mn, Fe and Ni, r²SCAN's couplings are about 1.2 to 2.2 times too strong (judging by Alaei et al., arXiv:2504.15764). Classical spins order too low, which partly hides that in the temperature.", "The remaining notes are on the crystal's structure and ground state.", "Without a U, the gap in r²SCAN+rVV10 of a compound with moments on an open d shell can be several times too narrow.", "r²SCAN+rVV10 can choose the wrong magnetic order, or give one to a crystal that really has none."], "caution": "Some of these results are doubtful; see the notes after them.", "values": {"neel_temperature_K": null, "mean_field_temperature_K": 7.8, "curie_weiss_temperature_K": -8.0, "model_keeps_the_order": true, "magnon_bandwidth_meV": 0.81, "fastest_magnon_speed_km_per_s": 0.91, "slowest_magnon_speed_km_per_s": 0.05, "mean_spins_with_what_they_induce_μB": {"Mn": 5.0}, "chief_couplings": [{"pair": "Mn–Mn", "distance_Å": 6.26, "neighbours": 2, "spins": "parallel", "J_meV": -0.01}, {"pair": "Mn–Mn", "distance_Å": 7.39, "neighbours": 2, "spins": "opposed", "J_meV": -0.99}, {"pair": "Mn–Mn", "distance_Å": 8.09, "neighbours": 2, "spins": "opposed", "J_meV": 0.0}, {"pair": "Mn–Mn", "distance_Å": 8.53, "neighbours": 2, "spins": "opposed", "J_meV": -0.03}]}, "structure": {"cell": {"a": 6.258, "b": 7.392, "c": 8.09, "alpha": 99.92, "beta": 104.8, "gamma": 103.12}, "sites": [["Mn", "1a", 0, 0, 0], ["C", "2i", 0.1485, 0.8062, 0.535], ["C", "2i", 0.2075, 0.634, 0.9068], ["C", "2i", 0.2476, 0.3314, 0.871], ["C", "2i", 0.423, 0.6853, 0.4059], ["C", "2i", 0.453, 0.1246, 0.2914], ["O", "2i", 0.2485, 0.1277, 0.2636], ["N", "2i", 0.1607, 0.771, 0.964], ["N", "2i", 0.2365, 0.1774, 0.8934], ["N", "2i", 0.2684, 0.4946, 0.8317], ["N", "2i", 0.3816, 0.7931, 0.5564], ["H", "2i", 0.0295, 0.6635, 0.5077], ["H", "2i", 0.0955, 0.8698, 0.4245], ["H", "2i", 0.1421, 0.8947, 0.6546], ["H", "2i", 0.3233, 0.5347, 0.3735], ["H", "2i", 0.3945, 0.3044, 0.5627], ["H", "2i", 0.3696, 0.7431, 0.2914], ["H", "2i", 0.5103, 0.0497, 0.1891]], "relaxed_in": "r²SCAN+rVV10", "starting_structure": "a measured one from the Crystallography Open Database"}, "ground_state": {"method": "r²SCAN+rVV10", "program": "dft", "energy_above_hull_meV_per_atom": 222, "magnetic_order": "antiferromagnetic"}, "notes_on_the_results": {"notes": ["They are fitted to E = −Σ J e·e over pairs of unit vectors, so a positive J favours parallel spins. There are 5 couplings, out to 8.9 Å, which take in those of longer bonds. Of the couplings, 1 is too small to tell from none, and taken as none. The fit misses the energies by 0.00 meV per spin, where those energies span 2.0 meV per spin.", "All of one atom's couplings add up to: Mn +2.01 meV. In such a sum each counts as positive where it favours this order. In the model, parallel spins lie 2.0 meV per spin above this order, with the structure held.", "In the model this order is stable against every small turn, so no spiral, canting or other order lies lower.", "In a classical Monte Carlo (UppASD) it orders at 1.3 K, against 7.8 K in mean field. Its couplings of over a twentieth of the strongest join the spins only into chains. The Monte Carlo's figure then rests on what little holds the order together, and on the shape of the sample that was simulated, so it isn't given as a value. Whether and where the real crystal orders would also depend on quantum fluctuations and on the anisotropy, which is left out.", "The remaining notes are on the crystal's structure and ground state.", "Its volume ends 7% smaller than in the measured structure from which it began. The calculation leaves out thermal and zero-point expansion."]}, "run_times": {"this_property": ["r²SCAN+rVV10 single point, 14 runs (70 atoms, spin-polarised): from 11 s (18 k-points) to 24 s (16 k-points) on 16 vCPUs (AMD EPYC), summing to 3.8 min.", "UppASD, classical Heisenberg Monte Carlo temperature scan with the model's ground state and spin waves (2 spins and 8 couplings per cell, supercells of some thousands of spins): 20 s on 16 vCPUs (AMD EPYC).", "Together these used 66 vCPU-minutes."]}}